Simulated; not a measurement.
{"series": "recombinative desorption, as the face changes (reaction: NH₂* + H* → NH₃(g); crystal: AlN; cover of the other sites: H)", "what_changes": "the face", "about": "These values are gathered from the members' own records, and the series may have further members that aren't given here. A pair of members is compared in the methods that have both. The methods disagree on it if two put it in opposite orders, each by more than any stated margin, and it's otherwise too close to tell if one is within that margin. Signs are counted likewise. A percentage is null where the mean size is within the margin. Agreement between methods doesn't show that they're right.", "quantities": [{"quantity": "the barrier from the lowest earlier minimum on the surface to the saddle, in eV", "methods_and_checks": ["Plane-wave PAW DFT on slabs in VASP 6.6.1, with no zero-point terms. A learned potential proposed the structures, r²SCAN+rVV10 converged them, and any other method is a single point on those. This sort of step missed our check against measurements. Against 6 measured barriers to the desorption of H₂ from Si, Ge and diamond, and of HCl and HBr from Ge, with zero-point terms added and the lowest of our mechanisms for each, r²SCAN+rVV10 was off by 0.33 eV on average (15% of their mean size), and too high in 4. On the same structures the error was 0.34 eV (15%) in HSE06-D3(BJ), 0.43 eV (19%) in rev-vdW-DF2, 0.49 eV (21%) in RPBE. Of 8 differences over 0.3 eV between those cases, r²SCAN+rVV10 had the right sign in 8, and was off by 0.63 eV (39%) on average. Most of the references rest on desorption peaks with an assumed prefactor, and are uncertain by about 15%. The largest misses, on diamond, are each for one mechanism. These checks, and any counts of repeated searches, are from calculations in our DFT code, another code. On our DFT code's structures for 81 cases, VASP's barriers and energies differed from that code's by a mean 0.016 eV in r²SCAN+rVV10 (1.4% of their mean size), by 0.009 eV or less in HSE06-D3(BJ) and RPBE (under 1%), and by 0.031 eV in rev-vdW-DF2 (3%). In the 38 quickest of 64 cases that were repeated whole, r²SCAN+rVV10's values differed by a median 0.013 eV (1%). But three of those searches ended with another path or site, and had values up to fourfold, or 1.5 eV, apart. RPBE has no dispersion term, so can put a state that dispersion binds, as it does a large adsorbed molecule, far too high. The methods' agreement is therefore also counted without it."], "members": [{"member": "(0001), at two neighbouring top atoms (Al–NH₂ and Al–H), with one top atom in four uncovered", "note": "Its own record lists a doubt.", "r²SCAN+rVV10": 2.59, "HSE06-D3(BJ)": 2.62, "rev-vdW-DF2": 2.39, "RPBE": 2.33}, {"member": "(0001)-2×2 with N adatoms, at an adatom and the nearest rest atom (N–H and Al–NH₂)", "r²SCAN+rVV10": 2.08, "HSE06-D3(BJ)": 2.1, "rev-vdW-DF2": 1.95, "RPBE": 1.96}], "agreement": {"margin": 0.03, "all methods but RPBE": {"on_each_member's_sign": {"agree": 2, "disagree": 0}, "on_each_pair's_order": {"agree": 1, "disagree": 0}}, "all methods": {"on_each_member's_sign": {"agree": 2, "disagree": 0}, "on_each_pair's_order": {"agree": 1, "disagree": 0}}, "HSE06-D3(BJ) against r²SCAN+rVV10": {"on_each_member's_sign": {"agree": 2, "disagree": 0}, "on_each_pair's_order": {"agree": 1, "disagree": 0}, "mean_difference": 0.025, "mean_absolute_difference_as_percent_of_the_mean_size": 1.1, "mean_absolute_difference_in_changes_between_members_as_percent_of_their_mean_size": 2.0}, "rev-vdW-DF2 against r²SCAN+rVV10": {"on_each_member's_sign": {"agree": 2, "disagree": 0}, "on_each_pair's_order": {"agree": 1, "disagree": 0}, "mean_difference": -0.165, "mean_absolute_difference_as_percent_of_the_mean_size": 7.1, "mean_absolute_difference_in_changes_between_members_as_percent_of_their_mean_size": 13.7}, "RPBE against r²SCAN+rVV10": {"on_each_member's_sign": {"agree": 2, "disagree": 0}, "on_each_pair's_order": {"agree": 1, "disagree": 0}, "mean_difference": -0.19, "mean_absolute_difference_as_percent_of_the_mean_size": 8.1, "mean_absolute_difference_in_changes_between_members_as_percent_of_their_mean_size": 27.5}}}, {"quantity": "the largest rise on the whole way from the reactants to the products, any desorption included, in eV", "methods_and_checks": ["Plane-wave PAW DFT on slabs in VASP 6.6.1, with no zero-point terms. A learned potential proposed the structures, r²SCAN+rVV10 converged them, and any other method is a single point on those. This sort of step missed our check against measurements. Against 6 measured barriers to the desorption of H₂ from Si, Ge and diamond, and of HCl and HBr from Ge, with zero-point terms added and the lowest of our mechanisms for each, r²SCAN+rVV10 was off by 0.33 eV on average (15% of their mean size), and too high in 4. On the same structures the error was 0.34 eV (15%) in HSE06-D3(BJ), 0.43 eV (19%) in rev-vdW-DF2, 0.49 eV (21%) in RPBE. Of 8 differences over 0.3 eV between those cases, r²SCAN+rVV10 had the right sign in 8, and was off by 0.63 eV (39%) on average. Most of the references rest on desorption peaks with an assumed prefactor, and are uncertain by about 15%. The largest misses, on diamond, are each for one mechanism. These checks, and any counts of repeated searches, are from calculations in our DFT code, another code. On our DFT code's structures for 81 cases, VASP's barriers and energies differed from that code's by a mean 0.016 eV in r²SCAN+rVV10 (1.4% of their mean size), by 0.009 eV or less in HSE06-D3(BJ) and RPBE (under 1%), and by 0.031 eV in rev-vdW-DF2 (3%). In the 38 quickest of 64 cases that were repeated whole, r²SCAN+rVV10's values differed by a median 0.013 eV (1%). But three of those searches ended with another path or site, and had values up to fourfold, or 1.5 eV, apart. RPBE has no dispersion term, so can put a state that dispersion binds, as it does a large adsorbed molecule, far too high. The methods' agreement is therefore also counted without it."], "members": [{"member": "(0001), at two neighbouring top atoms (Al–NH₂ and Al–H), with one top atom in four uncovered", "note": "Its own record lists a doubt.", "r²SCAN+rVV10": 4.22, "HSE06-D3(BJ)": 4.27, "rev-vdW-DF2": 3.91, "RPBE": 3.31}, {"member": "(0001)-2×2 with N adatoms, at an adatom and the nearest rest atom (N–H and Al–NH₂)", "r²SCAN+rVV10": 3.74, "HSE06-D3(BJ)": 3.71, "rev-vdW-DF2": 3.52, "RPBE": 3.0}], "agreement": {"margin": 0.03, "all methods but RPBE": {"on_each_member's_sign": {"agree": 2, "disagree": 0}, "on_each_pair's_order": {"agree": 1, "disagree": 0}}, "all methods": {"on_each_member's_sign": {"agree": 2, "disagree": 0}, "on_each_pair's_order": {"agree": 1, "disagree": 0}}, "HSE06-D3(BJ) against r²SCAN+rVV10": {"on_each_member's_sign": {"agree": 2, "disagree": 0}, "on_each_pair's_order": {"agree": 1, "disagree": 0}, "mean_difference": 0.01, "mean_absolute_difference_as_percent_of_the_mean_size": 1.0, "mean_absolute_difference_in_changes_between_members_as_percent_of_their_mean_size": 16.7}, "rev-vdW-DF2 against r²SCAN+rVV10": {"on_each_member's_sign": {"agree": 2, "disagree": 0}, "on_each_pair's_order": {"agree": 1, "disagree": 0}, "mean_difference": -0.265, "mean_absolute_difference_as_percent_of_the_mean_size": 6.7, "mean_absolute_difference_in_changes_between_members_as_percent_of_their_mean_size": 18.7}, "RPBE against r²SCAN+rVV10": {"on_each_member's_sign": {"agree": 2, "disagree": 0}, "on_each_pair's_order": {"agree": 1, "disagree": 0}, "mean_difference": -0.825, "mean_absolute_difference_as_percent_of_the_mean_size": 20.7, "mean_absolute_difference_in_changes_between_members_as_percent_of_their_mean_size": 35.4}}}, {"quantity": "the reaction energy, in eV", "methods_and_checks": ["Plane-wave PAW DFT on slabs in VASP 6.6.1, with no zero-point terms. A learned potential proposed the structures, r²SCAN+rVV10 converged them, and any other method is a single point on those. This sort of step missed our check against measurements. Against 6 measured barriers to the desorption of H₂ from Si, Ge and diamond, and of HCl and HBr from Ge, with zero-point terms added and the lowest of our mechanisms for each, r²SCAN+rVV10 was off by 0.33 eV on average (15% of their mean size), and too high in 4. On the same structures the error was 0.34 eV (15%) in HSE06-D3(BJ), 0.43 eV (19%) in rev-vdW-DF2, 0.49 eV (21%) in RPBE. Of 8 differences over 0.3 eV between those cases, r²SCAN+rVV10 had the right sign in 8, and was off by 0.63 eV (39%) on average. Most of the references rest on desorption peaks with an assumed prefactor, and are uncertain by about 15%. The largest misses, on diamond, are each for one mechanism. These checks, and any counts of repeated searches, are from calculations in our DFT code, another code. On our DFT code's structures for 81 cases, VASP's barriers and energies differed from that code's by a mean 0.016 eV in r²SCAN+rVV10 (1.4% of their mean size), by 0.009 eV or less in HSE06-D3(BJ) and RPBE (under 1%), and by 0.031 eV in rev-vdW-DF2 (3%). In the 38 quickest of 64 cases that were repeated whole, r²SCAN+rVV10's values differed by a median 0.013 eV (1%). But three of those searches ended with another path or site, and had values up to fourfold, or 1.5 eV, apart. RPBE has no dispersion term, so can put a state that dispersion binds, as it does a large adsorbed molecule, far too high. The methods' agreement is therefore also counted without it."], "members": [{"member": "(0001), at two neighbouring top atoms (Al–NH₂ and Al–H), with one top atom in four uncovered", "note": "Its own record lists a doubt.", "r²SCAN+rVV10": 4.22, "HSE06-D3(BJ)": 4.27, "rev-vdW-DF2": 3.91, "RPBE": 3.31}, {"member": "(0001)-2×2 with N adatoms, at an adatom and the nearest rest atom (N–H and Al–NH₂)", "r²SCAN+rVV10": 3.74, "HSE06-D3(BJ)": 3.71, "rev-vdW-DF2": 3.52, "RPBE": 3.0}], "agreement": {"margin": 0.03, "all methods but RPBE": {"on_each_member's_sign": {"agree": 2, "disagree": 0}, "on_each_pair's_order": {"agree": 1, "disagree": 0}}, "all methods": {"on_each_member's_sign": {"agree": 2, "disagree": 0}, "on_each_pair's_order": {"agree": 1, "disagree": 0}}, "HSE06-D3(BJ) against r²SCAN+rVV10": {"on_each_member's_sign": {"agree": 2, "disagree": 0}, "on_each_pair's_order": {"agree": 1, "disagree": 0}, "mean_difference": 0.01, "mean_absolute_difference_as_percent_of_the_mean_size": 1.0, "mean_absolute_difference_in_changes_between_members_as_percent_of_their_mean_size": 16.7}, "rev-vdW-DF2 against r²SCAN+rVV10": {"on_each_member's_sign": {"agree": 2, "disagree": 0}, "on_each_pair's_order": {"agree": 1, "disagree": 0}, "mean_difference": -0.265, "mean_absolute_difference_as_percent_of_the_mean_size": 6.7, "mean_absolute_difference_in_changes_between_members_as_percent_of_their_mean_size": 18.7}, "RPBE against r²SCAN+rVV10": {"on_each_member's_sign": {"agree": 2, "disagree": 0}, "on_each_pair's_order": {"agree": 1, "disagree": 0}, "mean_difference": -0.825, "mean_absolute_difference_as_percent_of_the_mean_size": 20.7, "mean_absolute_difference_in_changes_between_members_as_percent_of_their_mean_size": 35.4}}}]}